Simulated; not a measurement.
{"formula": "CeMo6S8", "space_group": "R-3", "property": "a calculation that gave no result", "of": {"calculation": "harmonic phonons", "settings": {"functional": "r2SCAN", "listed": true}}, "method": {"name": "harmonic phonons, for the crystal as relaxed in r²SCAN", "program": "dft"}, "notes": ["The remaining notes are on the crystal's structure and ground state.", "r²SCAN leaves the 4f electron of trivalent Ce at the Fermi level, which can make an insulator a metal. A partly filled 4f shell has several states in r²SCAN, and a calculation can end in one that is up to 0.1 eV per atom above the lowest.", "r²SCAN can give a metal moments that are too large, or that the real one lacks, and can choose the wrong order."], "caution": "The crystal's structure or ground state is in some doubt; see the notes after the results.", "structure": {"cell": {"a": 9.174, "c": 11.482}, "sites": [["Ce", "3a", 0, 0, 0], ["Mo", "18f", 0.0159, 0.1742, 0.4038], ["S", "6c", 0, 0, 0.2428], ["S", "18f", 0.002, 0.3765, 0.2507]], "relaxed_in": "r²SCAN", "starting_structure": "a calculated one from the Materials Project"}, "ground_state": {"method": "r²SCAN", "program": "dft", "energy_above_hull_meV_per_atom": 0, "magnetic_order": "antiferromagnetic", "kind_of_order_is_decided_in_this_method": false}, "notes_on_the_results": {"notes": ["No spectrum is given, since one of its calculations didn't finish.", "The remaining notes are on the crystal's structure and ground state.", "The magnetic order is undecided, since the lowest states are too close to rank with confidence.", "The ground state's Fermi level lies about 0.2 eV below a gap of about 0.4 eV, with 2 holes between them for every 30 atoms."]}, "run_times": {"this_calculation": ["r²SCAN single point, 44 runs (30 atoms, 64 k-points, spin-polarised): 6.7 to 84 min each on 16 vCPUs, summing to 23 h.", "r²SCAN single point (30 atoms, 64 k-points, spin-polarised): 16 min on 32 vCPUs (AMD EPYC).", "r²SCAN single point, with its SCF unconverged, 39 runs (spin-polarised): from 5.5 min to 4.1 h (both of those: 30 atoms, 64 k-points) on 16 vCPUs, summing to 21 h.", "r²SCAN single point, unfinished (30 atoms, 64 k-points, spin-polarised): 5.0 h on 16 vCPUs (Intel Xeon).", "Together these used 806 vCPU-hours."]}}